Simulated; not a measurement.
{"material": "amorphous SiO₂/largely crystalline HfO₂ with an oxide layer of 50% Be and 50% P, at 3.6×10¹⁴ cations/cm²", "family": "thinner and thicker dipole layers between amorphous silica and largely crystalline hafnia", "design": {"dopant": "P", "codopant": "Be", "share": 50, "cations": 4}, "added_cations_1e14_per_cm2": {"Be": 1.81, "P": 1.81}, "method": "Learned potentials made this structure. NEP89 quenched the two films, and PET-MAD relaxed them, and then, with every mass set to 25 u, melted the middle of the stack at 5000 K, held it at 3200 K for 4.5 ps, cooled it to 1400 K in 9 ps and then to 100 K, and relaxed it. r²SCAN at 500 eV (PAW, Γ point, dipole correction) then relaxed it for up to 12 steps, towards 0.12 eV/Å. Atoms tagged 0 stayed where the potentials put them, and those tagged 2 moved as one body. The undoped stacks' and crystalline oxides' values were calculated beforehand in the DFT code, with the same PAW files. A threshold shift is the vacuum step of a blank, which is the same stack with a layer of HfO₂, less this stack's. In trials with P alone, at eight cations a cell, no chain of bonds joined the silica to the hafnia in 3 of 16 cells. The shift of such a cell is that of two separate faces with the oxide between them, and not of a bonded gate stack. The blank's layer has as many cations as this one. What HSE06 adds to the blank is taken from a blank with eight. No cell was tested for whether bonds still join the silica to the hafnia.", "check_against_measurements": "At this dose the method failed its check. With La, Al and Y, mean shifts from the blank were 0.165 V off, where predicting no shift gives 0.166, though the three came out in the measured order. From the stack with no layer, which wasn't the check's zero, they were 0.05 V off. The measured values were interpolated or scaled from other doses, and the other elements and quantities are unchecked at this one. No measured shift was compared for Be. No measured shift was compared for P.", "limits": "There is no silicon channel, gate metal or fixed charge, and the layer was put at the interface by hand. The potentials have no explicit long-range electrostatics. PET-MAD's energies favour large dipoles more than r²SCAN's do, so it probably exaggerates differences between layers. The slab's free faces can set its gap. The melt's height is fixed by an assumed volume for each oxide, which the added thickness mostly repeats.", "note": "This is one small glass. Its step scatters from glass to glass by 0.6 to 1.2 V, depending on the layer, so only the mean of many is a prediction. A state's shares are as the DFT code divides it among the atoms, and another division would give other shares.", "zero_of_the_shifts": "The blank only adds HfO₂ to HfO₂, which should shift nothing, yet its vacuum step lies 0.21 ± 0.05 V from that of the stack with no layer, for an unknown cause. So the zero of these shifts is unsure by about that much, and those from the blank were mostly more negative than the measured ones. This layer's mean shift is negative from the blank and positive from the stack with no layer, so the calculation doesn't show which way it moves a threshold.", "threshold_shift_of_all_cells_V": {"mean": -0.17, "standard_error": 0.089, "cells": 127, "mean_from_the_stack_with_no_layer": 0.041}, "r2SCAN": {"vacuum_step_hafnia_less_silica_eV": -2.449, "slab_gap_eV": 3.669, "highest_filled_state_shares": {"O": 0.95, "Si": 0.04, "Hf": 0.0, "Be": 0.02, "P": 0.0}, "lowest_empty_state_shares": {"O": 0.38, "Si": 0.0, "Hf": 0.61, "Be": 0.0, "P": 0.0}, "threshold_shift_V": 0.742, "largest_force_left_eV_per_angstrom": 0.098, "dopants": {"Be": {"effective_coordination_number": 3.36, "oxygen_bond_angstrom": 1.585, "share_of_its_oxygens_on_Si": 0.57, "share_of_its_oxygens_on_Hf": 0.71}, "P": {"effective_coordination_number": 4.0, "oxygen_bond_angstrom": 1.534, "share_of_its_oxygens_on_Si": 0.25, "share_of_its_oxygens_on_Hf": 0.75}}, "Si_O_Si_bridges": 41, "oxygens_on_one_Si": 14, "O_O_bonds": 0}, "structure_from_the_learned_potentials": {"cell_angstrom": [10.5, 10.5, 28.0], "elements": "O O O O O Si Si O Si Si Si Si O O O O O O Si O O O Si O Si Si O Si Si O O O O O O Si O O O O Si O O O O Si Si Si O O O Si Si Si O O O O O O O Si O O O Si O O Si Si O O Hf Hf O Hf Hf O Hf O O O O O Hf O O O O Hf O O Hf Hf Hf Hf Hf O Hf O O Hf Hf O O O O O O O O Hf O O Hf O Hf O O O O O Hf O O Hf O O O O O Hf O O O O Hf O Hf O O O Hf O Be O O P O Be O O O O P", "tags": "11100010101011010011110001001100010111001110101101010011110111000111000021212112221112111112212111112221211122222222222121111112212221112112122211111111111", "positions_angstrom": [[7.459, 0.761, 10.062], [1.152, 7.85, 9.91], [8.931, 9.27, 10.833], [3.056, 2.138, 5.562], [9.836, 2.84, 7.855], [6.588, 8.017, 8.811], [8.338, 7.749, 11.078], [6.633, 6.939, 7.607], [2.719, 8.25, 9.636], [5.746, 5.693, 7.119], [7.328, 3.861, 12.908], [9.728, 3.36, 6.3], [10.298, 1.131, 12.557], [5.971, 10.343, 14.315], [7.892, 8.933, 8.657], [6.189, 4.712, 12.16], [4.562, 0.267, 6.729], [6.863, 2.815, 7.795], [8.979, 6.374, 13.742], [4.939, 6.996, 12.772], [7.523, 2.549, 12.005], [6.87, 7.489, 10.351], [1.737, 2.535, 6.396], [1.404, 1.349, 7.472], [3.181, 6.99, 6.975], [0.461, 6.415, 10.187], [0.522, 5.616, 8.804], [4.098, 9.515, 7.596], [10.048, 0.136, 13.804], [3.629, 9.852, 13.419], [2.936, 9.624, 8.747], [5.341, 8.984, 8.485], [10.031, 4.957, 6.425], [3.552, 4.77, 11.776], [1.696, 6.51, 6.574], [1.034, 1.465, 11.491], [3.365, 8.478, 11.065], [3.033, 7.328, 14.698], [3.284, 7.019, 8.609], [5.412, 4.876, 8.481], [4.815, 0.517, 13.395], [0.412, 1.656, 9.996], [8.551, 4.831, 13.327], [1.871, 3.975, 7.164], [0.003, 5.112, 16.652], [6.883, 3.196, 6.2], [1.989, 4.455, 12.224], [4.792, 5.354, 12.587], [3.531, 8.483, 6.473], [1.608, 2.941, 11.872], [0.426, 2.668, 5.44], [4.55, 6.857, 14.358], [5.512, 3.273, 8.595], [0.095, 1.511, 8.427], [9.402, 6.653, 10.563], [8.379, 6.892, 15.197], [1.112, 5.525, 11.376], [8.182, 7.384, 12.695], [6.562, 4.777, 6.07], [5.506, 0.767, 11.915], [2.121, 0.332, 11.52], [8.505, 10.16, 9.48], [9.449, 0.382, 8.329], [4.343, 6.039, 6.395], [8.344, 2.953, 5.592], [6.522, 1.662, 11.02], [5.654, 2.691, 10.096], [0.053, 6.447, 13.96], [0.892, 5.282, 7.265], [4.426, 1.811, 6.353], [4.299, 2.592, 7.776], [5.72, 2.302, 5.505], [7.419, 1.998, 22.13], [0.337, 3.864, 18.225], [2.166, 0.854, 22.55], [8.63, 6.006, 17.096], [3.918, 2.004, 22.13], [5.534, 9.356, 18.852], [7.247, 8.938, 14.771], [2.163, 6.108, 22.558], [0.416, 3.257, 20.551], [9.166, 8.547, 22.499], [4.485, 6.179, 17.588], [8.742, 9.722, 13.76], [3.207, 2.61, 15.424], [5.671, 0.854, 22.553], [1.259, 2.145, 15.531], [1.952, 7.32, 18.743], [3.71, 8.963, 16.957], [6.953, 2.659, 18.646], [5.653, 1.343, 18.449], [0.414, 5.783, 20.743], [3.914, 7.258, 22.127], [2.437, 9.321, 15.265], [9.167, 9.915, 21.021], [3.793, 7.82, 18.553], [3.802, 4.212, 18.031], [5.744, 4.171, 18.863], [3.917, 0.374, 17.894], [6.952, 6.992, 17.745], [9.164, 6.106, 22.56], [0.416, 2.0, 22.13], [5.668, 9.919, 21.024], [4.212, 1.969, 13.84], [5.666, 6.11, 22.557], [3.416, 0.597, 15.91], [7.562, 9.537, 16.549], [1.174, 7.899, 16.292], [7.419, 0.532, 20.732], [5.666, 3.296, 22.504], [9.167, 3.292, 22.513], [2.165, 9.921, 21.021], [2.163, 8.549, 22.493], [0.415, 8.509, 20.54], [7.417, 7.255, 22.13], [0.415, 0.536, 20.735], [9.166, 4.665, 21.038], [7.426, 3.255, 20.551], [5.662, 8.55, 22.499], [4.594, 5.195, 14.251], [3.917, 8.51, 20.541], [2.682, 4.51, 16.329], [1.458, 5.98, 15.312], [2.065, 4.566, 18.944], [6.744, 5.131, 16.185], [7.546, 8.826, 18.372], [0.912, 9.846, 14.131], [7.421, 8.504, 20.543], [3.915, 5.782, 20.744], [2.363, 9.945, 18.916], [3.92, 0.536, 20.737], [5.666, 4.67, 21.035], [2.168, 3.295, 22.505], [9.241, 9.82, 18.921], [9.036, 4.53, 18.754], [5.108, 3.272, 16.263], [0.414, 7.257, 22.127], [3.185, 2.311, 17.671], [0.605, 8.693, 18.195], [9.165, 0.849, 22.551], [9.416, 7.499, 18.02], [7.418, 5.782, 20.743], [2.163, 4.668, 21.034], [3.918, 3.258, 20.548], [2.977, 9.664, 11.932], [6.784, 3.288, 14.379], [5.65, 7.448, 15.38], [6.526, 3.654, 15.838], [7.549, 2.905, 16.71], [5.823, 6.488, 16.756], [9.661, 1.01, 15.24], [1.931, 4.599, 13.843], [10.26, 2.075, 17.495], [0.859, 10.433, 16.778], [0.266, 1.259, 16.28]]}, "structure_after_r2SCAN": {"cell_angstrom": [10.5, 10.5, 28.0], "elements": "O O O O O Si Si O Si Si Si Si O O O O O O Si O O O Si O Si Si O Si Si O O O O O O Si O O O O Si O O O O Si Si Si O O O Si Si Si O O O O O O O Si O O O Si O O Si Si O O Hf Hf O Hf Hf O Hf O O O O O Hf O O O O Hf O O Hf Hf Hf Hf Hf O Hf O O Hf Hf O O O O O O O O Hf O O Hf O Hf O O O O O Hf O O Hf O O O O O Hf O O O O Hf O Hf O O O Hf O Be O O P O Be O O O O P", "tags": "11100010101011010011110001001100010111001110101101010011110111000111000021212112221112111112212111112221211122222222222121111112212221112112122211111111111", "positions_angstrom": [[7.502, 0.812, 10.008], [1.148, 7.881, 9.883], [8.976, 9.307, 10.787], [3.056, 2.138, 5.562], [9.836, 2.84, 7.855], [6.588, 8.017, 8.811], [8.379, 7.799, 11.03], [6.633, 6.939, 7.607], [2.719, 8.254, 9.625], [5.746, 5.693, 7.119], [7.454, 4.027, 12.74], [9.728, 3.36, 6.3], [10.461, 1.416, 12.497], [6.036, 10.535, 14.286], [7.892, 8.933, 8.657], [6.359, 4.913, 11.965], [4.562, 0.267, 6.729], [6.863, 2.815, 7.795], [9.125, 6.505, 13.628], [5.117, 7.207, 12.591], [7.64, 2.686, 11.879], [6.9, 7.499, 10.347], [1.737, 2.535, 6.396], [1.404, 1.349, 7.472], [3.181, 6.99, 6.975], [0.487, 6.44, 10.166], [0.522, 5.616, 8.804], [4.098, 9.515, 7.596], [10.14, 0.364, 13.67], [3.736, 10.031, 13.292], [2.936, 9.624, 8.747], [5.341, 8.984, 8.485], [10.031, 4.957, 6.425], [3.71, 4.974, 11.619], [1.696, 6.51, 6.574], [1.177, 1.6, 11.392], [3.364, 8.497, 11.053], [3.188, 7.542, 14.512], [3.284, 7.019, 8.609], [5.412, 4.876, 8.481], [4.914, 0.704, 13.318], [0.436, 1.737, 9.965], [8.687, 4.971, 13.2], [1.871, 3.975, 7.164], [0.173, 5.374, 16.458], [6.883, 3.196, 6.2], [2.187, 4.546, 12.089], [4.967, 5.571, 12.396], [3.531, 8.483, 6.473], [1.884, 3.036, 11.67], [0.426, 2.668, 5.44], [4.701, 7.067, 14.169], [5.512, 3.273, 8.595], [0.095, 1.511, 8.427], [9.437, 6.667, 10.588], [8.598, 7.062, 15.083], [1.205, 5.582, 11.334], [8.244, 7.539, 12.668], [6.562, 4.777, 6.07], [5.656, 0.822, 11.866], [2.204, 0.415, 11.401], [8.508, 10.175, 9.451], [9.449, 0.382, 8.329], [4.343, 6.039, 6.395], [8.344, 2.953, 5.592], [6.619, 1.751, 10.965], [5.663, 2.736, 10.101], [0.213, 6.571, 13.749], [0.892, 5.282, 7.265], [4.426, 1.811, 6.353], [4.299, 2.592, 7.776], [5.72, 2.302, 5.505], [7.607, 2.372, 21.869], [0.576, 4.104, 17.991], [2.354, 1.228, 22.288], [8.8, 6.242, 16.971], [4.107, 2.379, 21.868], [5.743, 9.675, 18.583], [7.378, 9.132, 14.533], [2.352, 6.482, 22.296], [0.604, 3.632, 20.29], [9.354, 8.922, 22.237], [4.654, 6.445, 17.375], [8.816, 9.997, 13.523], [3.24, 2.982, 15.117], [5.859, 1.228, 22.291], [1.311, 2.445, 15.372], [2.188, 7.691, 18.541], [3.856, 9.272, 16.718], [7.129, 2.897, 18.448], [5.713, 1.706, 18.256], [0.602, 6.157, 20.481], [4.102, 7.632, 21.866], [2.564, 9.575, 15.063], [9.355, 10.29, 20.759], [4.032, 8.13, 18.302], [4.004, 4.45, 17.828], [5.962, 4.464, 18.614], [4.005, 0.721, 17.616], [7.111, 7.242, 17.553], [9.352, 6.48, 22.299], [0.604, 2.375, 21.869], [5.856, 10.293, 20.763], [4.322, 2.192, 13.633], [5.854, 6.484, 22.295], [3.46, 0.924, 15.662], [7.812, 9.71, 16.282], [1.316, 8.12, 16.098], [7.607, 0.907, 20.471], [5.854, 3.67, 22.243], [9.355, 3.667, 22.251], [2.354, 10.296, 20.76], [2.351, 8.923, 22.232], [0.604, 8.883, 20.279], [7.605, 7.629, 21.868], [0.604, 0.91, 20.473], [9.354, 5.039, 20.776], [7.614, 3.63, 20.29], [5.851, 8.924, 22.238], [4.744, 5.405, 14.059], [4.105, 8.884, 20.28], [2.825, 4.826, 16.148], [1.61, 6.217, 15.136], [2.259, 4.914, 18.704], [6.889, 5.346, 15.988], [7.737, 9.092, 18.12], [0.979, 10.031, 13.981], [7.609, 8.879, 20.281], [4.103, 6.156, 20.483], [2.511, 10.325, 18.673], [4.108, 0.91, 20.475], [5.854, 5.044, 20.773], [2.356, 3.67, 22.243], [9.403, 10.149, 18.669], [9.261, 4.788, 18.535], [5.173, 3.536, 16.052], [0.603, 7.631, 21.865], [3.192, 2.626, 17.452], [0.766, 8.976, 17.976], [9.353, 1.223, 22.289], [9.584, 7.759, 17.879], [7.606, 6.156, 20.482], [2.352, 5.043, 20.772], [4.106, 3.632, 20.286], [3.068, 9.768, 11.824], [6.846, 3.493, 14.19], [5.822, 7.646, 15.175], [6.611, 3.882, 15.645], [7.621, 3.096, 16.498], [6.007, 6.705, 16.551], [9.75, 1.222, 15.102], [2.15, 4.617, 13.73], [10.353, 2.313, 17.344], [0.996, 10.693, 16.586], [0.362, 1.513, 16.121]]}, "run_times": ["melt and quench of 2 cells with the learned potential PET-MAD, 64 runs (155 atoms): 3,953 to 5,178 s each on 4 vCPUs (AMD EPYC).", "r²SCAN relaxation, 128 runs (155 atoms): 99 to 904 s each on 16 vCPUs (AMD EPYC, Intel Xeon).", "HSE06 single point, 3 runs (155 atoms): 358 to 512 s each on 16 vCPUs (AMD EPYC)."]}